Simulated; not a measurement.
{"formula": "Ga3AlO6", "space_group": "R-3", "property": "a calculation that gave no result", "of": {"calculation": "a search for hops in a learned potential", "settings": {"ion": "Al", "by": "vacancy"}}, "method": {"name": "a search for hops in a learned potential, for the crystal as relaxed in r²SCAN", "program": "UPET 0.3.1, and the DFT code"}, "notes": ["The remaining notes are on the crystal's structure and ground state.", "The gap in r²SCAN is typically 20 to 30% too narrow, by our tests."], "structure": {"cell": {"a": 4.929, "c": 26.675}, "sites": [["Ga", "6c", 0, 0, 0.0737], ["Ga", "6c", 0, 0, 0.1784], ["Ga", "6c", 0, 0, 0.3213], ["Al", "6c", 0, 0, 0.4258], ["O", "18f", 0.001, 0.2994, 0.3759], ["O", "18f", 0.0109, 0.6955, 0.1246]], "relaxed_in": "r²SCAN", "starting_structure": "an ordered model of a disordered alloy, made by putting other elements into a structure from the Materials Project or the Crystallography Open Database and relaxing it with the learned potential PET-OMat"}, "ground_state": {"method": "r²SCAN", "program": "dft", "energy_above_hull_meV_per_atom": 21, "magnetic_order": "none"}, "notes_on_the_results": {"notes": ["No barrier is given for Al by vacancies, since the search in the learned potential failed to reach the saddle of a hop that may decide the barrier, and a second search, in PET-OMat, gave no sound path either. So DFT had no sound path to calculate. The search ran in the learned potential PET-MAD, in a supercell of 80 atoms that repeats every 9.9 Å, with the crystal's lattice held. The vacancy and its saddles were then relaxed again in a cell of 320 atoms (14.4 Å), whose energies are given. The potential has no notion of charge. The vacancy is split, with one Al between two empty sites that lie 3.96 Å apart (that Al has 6 O at 1.93 Å). It is 0.81 eV higher on a single site. Energies are counted from the vacancy's lowest form. The vacancy's lowest hops are one from the split vacancy to the plain vacancy, of 1.98 Å along c, with its saddle at 1.72 eV; one from the plain vacancy to the plain vacancy, of 4.93 Å along a, at 5.87 eV; one from the plain vacancy to the plain vacancy, of 5.69 Å along ⟨−2 2 1⟩, at 8.38 eV. Of 9 candidate hops, 4 were followed to a saddle, and 1 of those proved to be several hops in a row. As the potential relaxes them, without DFT, the hops that it followed to a saddle cross the crystal in the ab plane at 5.87 eV, which is at best an upper limit. That figure doesn't count as a value. Halfway along, and roughly relaxed by the potential in the smaller cell, one hop whose saddle wasn't reached lies at 4.15 eV. The search broke down there, so that is no result. Its band had its highest image at 10.07 eV when given up, which is no result either. The search was then repeated with PET-OMat as the potential. As the potential relaxes them, without DFT, the hops that it followed to a saddle cross the crystal in the ab plane at 5.38 eV, which is at best an upper limit. That figure doesn't count as a value. Halfway along, and roughly relaxed by the potential in the smaller cell, one hop whose saddle wasn't reached lies at 1.37 eV. The search broke down there, so that is no result. Its band had its highest image at 66.58 eV when given up, which is no result either. Every barrier, place, length and energy here, but the perfect crystal's, comes from structures that the learned potential relaxed and DFT didn't. Fixed settings of the search for hops, unless a run says otherwise: BFGS relaxes the defect's forms to 0.015 eV/Å or for 150 steps, whichever comes first. Each hop is first relaxed halfway along, in up to 5 of the roomiest ways past the atoms in between. Only hops that may bear on a barrier, and a few more, get a band, by one of those ways. Another way gets one only if its middle lies below that band's top, so a lower way can be missed. A band starts with 5 to 9 images between its ends, and has springs of 1 eV/Å² and the improved tangent. FIRE moves it to 0.3 eV/Å or for 25 steps, and then, with its top image climbing and looser limits for the others, to 0.04 eV/Å or for 80 steps. A band that passes a resting place is split there. A top image that hasn't settled is then moved on its own, by BFGS. A hop is given up if its ends relax to other places, if over 0.12 eV/Å is left on its top image, or if an atom jumps over 2.2 Å between images. In a larger cell BFGS relaxes each form and saddle to 0.01 eV/Å or for 110 steps, with a saddle kept from moving along its band. Any band still running 120 minutes into the search is stopped, and so is any relaxation at 180 minutes. Within one search, any second potential only recalculates the energies, with no atom moved, and its figures aren't given here."]}, "run_times": {"this_calculation": ["The learned potential PET-MAD, relaxations and nudged elastic bands for a vacancy's hops, then single points of the smaller cell in PET-OMat (79 atoms, at least 4 paths, minima and saddles relaxed again with 319 atoms): 64 min on 16 vCPUs (AMD EPYC).", "The learned potential PET-OMat, relaxations and nudged elastic bands for a vacancy's hops, then single points of the smaller cell in PET-MAD (79 atoms, at least 5 paths, minima and saddles relaxed again with 319 atoms): 56 min on 16 vCPUs (Intel Xeon).", "Together these used 32 vCPU-hours."]}}